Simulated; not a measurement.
{"title": "On InF₃(01-12), one In atom takes 1 H in exchange for the surface's halide", "sort": "ligand exchange", "process": "A model of a step in thermal atomic layer etching. Materials and reagents are varied systematically, so this pair needn't be a known or workable etch.", "surface": "InF₃(01-12). The reacting atom is one of the top In atoms, chosen for its low coordination. It starts with 6 F as neighbours, of which no F is terminal.", "notation": "Each energy is that of its equation's right side less the left, so it's negative where energy is released. What isn't in square brackets is a gas.", "series": [{"series": "On fluorides and fluorinated surfaces, a metal atom takes 1 H in exchange for the surface's halide", "what_changes": "the surface", "here": "InF₃(01-12)"}, {"series": "On InF₃(01-12), one In atom takes 1 of an anionic ligand in exchange for the surface's halide", "what_changes": "the ligand", "here": "H"}, {"series": "On InF₃(01-12), one In atom takes one H after another", "what_changes": "their number", "here": 1}], "method": {"slab": "The slab was cut from the crystal, at r²SCAN+rVV10's lattice, as a stoichiometric and nonpolar one whose ending the learned potential PET-MAD chose. Both its sides were relaxed in r²SCAN+rVV10 before its lowest atoms were held. As it relaxed, the face rebuilt itself, so that its top octahedra share edges in pairs, and none has a terminal F. For this record DFT relaxed all but the 24 held atoms of the slab's 96 (In₂₄F₇₂), in a periodic cell of 11.46 by 11.74 Å at 61° (1.17 nm²) that is 30 Å high.", "dft": "Plane-wave PAW DFT in our DFT code, with a cutoff of 570 eV (around which the plane waves fade out), the Γ point alone, Gaussian smearing of 0.02 eV and a dipole correction. Each gas is one molecule in a box, at the same cutoff. Structures were converged on r²SCAN+rVV10's own forces, to 0.03 eV/Å unless a doubt says otherwise, by our optimiser, in which a learned potential only chooses the next point. Each energy is then a single point with a search for lower electronic states, magnetic ones included. The values in HSE06-D3(BJ), rev-vdW-DF2, RPBE and ωB97M-V are such single points on r²SCAN+rVV10's structures, and not those methods' own minima or saddles. RPBE has no dispersion term, so can put a state that dispersion binds, as it does a large adsorbed molecule, far too high.", "search": "Each changed surface was searched with the potential PET-MAD-S 1.6, learned from r²SCAN without spin, with D3(BJ) added, in 144 to 480 relaxations from random starts, short hot dynamics, ligands placed anew and hops of anions. Only forms in which every ligand is whole and bonded to the reacting atom, and no other metal atom has moved by over 1.6 Å, were counted. Those counts include a deeper search, from new starts and with more moves of anions, for the surface without its In atom and 3 F. The vacancy was also searched without the limit on moves, which found nothing over 0.1 eV below the given form. More starts were then made from these states' forms and their relatives' (with other ligands, or more or fewer, on this slab or a like one), and most were first relaxed and ranked with a second learned potential. Such a start led DFT to the given form of [the surface with 1 H on its In atom and 1 F fewer] and [the surface without its In atom and 3 F]. This record's counts and times leave out that ranking, and the starts that weren't kept. Molecules' shapes and spins were searched with the learned potential OrbMol-v2. DFT relaxed the lowest one or few of each, and its own lowest is given. A lower form may exist.", "crystal": "The bulk crystal is InF₃ in the space group R-3c, relaxed in r²SCAN+rVV10, with a 5×5×5 mesh of k-points."}, "known_errors": ["This sort missed our check against the temperatures at which chlorosilanes and TiCl₄ begin to etch fluoride powders, which tests only an order. Over 17 cases, the energy of an atom's whole removal from one flat face in r²SCAN+rVV10 put 28 of 38 like pairs (74%) in the measured order, where the mark was 75% and chance gives 50%. Those cases rest on seven slabs, and no other ligand or sort of surface was tested.", "A search with twice the effort and another seed led DFT to a form of one of the changed surfaces over 0.1 eV lower in 11 of 46 repeated cases (by up to 1.33 eV). Those repeats were made without any deeper search. On halides, slabs with 1.5 to 2.1 times the atoms changed 12 cases' energies by 0.076 eV on average (2.1% of their mean size), and by at most 0.22. VASP, on the same structures and where it found the same total moments, changed 26 cases' energies by 0.035 eV on average (1.3% of their mean size), and by at most 0.18. A finer k-mesh changed 24 cases' energies by 0.007 eV on average (0.2% of their mean size), and by at most 0.08.", "With two or more ligands on the atom, one search alone can miss a far lower form. ", "Molecules and crystals passed our check of the changes between like cases, against measured or tabulated enthalpies, which include the vibrations that these energies lack. r²SCAN+rVV10's mean errors, with their shares of the enthalpies' mean size, were 0.17 eV (5%) for 19 sublimations of halides, 0.10 eV (9%) for 13 gaseous dimers and adducts, 0.31 eV (33%) for 9 gas reactions that each exchange two to four F for Cl (half of it from InF₃ alone) and 0.33 eV (35%) for 4 reactions that form gaseous acetylacetonates. In the first two groups its values mostly lie above the enthalpies. On r²SCAN+rVV10's structures the four shares were 4, 8, 50 and 52% in HSE06-D3(BJ); 11, 10, 39 and 46% in rev-vdW-DF2; 43, 42, 41 and 53% in RPBE; 4, 5, 35 and 24% in ωB97M-V.", "Energies are electronic ones, extrapolated to no smearing, with no zero-point, thermal or entropy terms and no spin–orbit coupling. They hold for this slab and coverage, and the slab's size wasn't varied for this case.", "These are differences between minima. No barrier was calculated, nor any decomposition of the ligands, and each gas is the one written molecule, though some would condense or form larger ones."], "values": [{"quantity": "energy to take up the last ligand from its acid", "definition": "[the starting surface] + H₂ → [the surface with 1 H on its In atom and 1 F fewer] + HF", "eV": {"r²SCAN+rVV10": 1.26, "HSE06-D3(BJ)": 0.94, "rev-vdW-DF2": 1.0, "RPBE": 0.74, "ωB97M-V": 1.16}, "agreement": "The 4 methods with dispersion agree on the sign, and span 0.32 eV, or 25% of r²SCAN+rVV10's value. RPBE, without dispersion, has the same sign as r²SCAN+rVV10."}, {"quantity": "energy for the atom to leave with its ligands", "definition": "[the surface with 1 H on its In atom and 1 F fewer] → [the surface without its In atom and 3 F] + InHF₂", "eV": {"r²SCAN+rVV10": 3.68, "HSE06-D3(BJ)": 3.38, "rev-vdW-DF2": 2.89, "RPBE": 1.79, "ωB97M-V": 3.48}, "agreement": "The 4 methods with dispersion agree on the sign, and span 0.79 eV, or 21% of r²SCAN+rVV10's value. RPBE, without dispersion, has the same sign as r²SCAN+rVV10."}, {"quantity": "energy for the atom to leave as its plain halide", "definition": "[the starting surface] → [the surface without its In atom and 3 F] + InF₃", "eV": {"r²SCAN+rVV10": 4.86, "HSE06-D3(BJ)": 4.41, "rev-vdW-DF2": 3.85, "RPBE": 2.49, "ωB97M-V": 4.68}, "agreement": "The 4 methods with dispersion agree on the sign, and span 1.01 eV, or 21% of r²SCAN+rVV10's value. RPBE, without dispersion, has the same sign as r²SCAN+rVV10."}, {"quantity": "energy of the whole removal from this site", "definition": "[the starting surface] + H₂ → [the surface without its In atom and 3 F] + InHF₂ + HF", "eV": {"r²SCAN+rVV10": 4.94, "HSE06-D3(BJ)": 4.32, "rev-vdW-DF2": 3.88, "RPBE": 2.53, "ωB97M-V": 4.64}, "agreement": "The 4 methods with dispersion agree on the sign, and span 1.06 eV, or 21% of r²SCAN+rVV10's value. RPBE, without dispersion, has the same sign as r²SCAN+rVV10."}, {"quantity": "energy of the whole removal from the bulk crystal", "definition": "[one In atom's share of the bulk crystal] + H₂ → InHF₂ + HF", "eV": {"r²SCAN+rVV10": 3.75, "HSE06-D3(BJ)": 3.24, "rev-vdW-DF2": 2.97, "RPBE": 1.98, "ωB97M-V": 3.48}, "agreement": "The 4 methods with dispersion agree on the sign, and span 0.78 eV, or 21% of r²SCAN+rVV10's value. RPBE, without dispersion, has the same sign as r²SCAN+rVV10."}, {"quantity": "dimerisation energy of the product", "definition": "2 InHF₂ → (InHF₂)₂", "eV": {"r²SCAN+rVV10": -2.23, "HSE06-D3(BJ)": -2.01, "rev-vdW-DF2": -1.86, "RPBE": -1.51, "ωB97M-V": -2.14}, "agreement": "The 4 methods with dispersion agree on the sign, and span 0.37 eV, or 17% of r²SCAN+rVV10's value. RPBE, without dispersion, has the same sign as r²SCAN+rVV10."}, {"quantity": "energy to take up the last ligand from another reagent", "definition": "[the starting surface] + SiH₄ → [the surface with 1 H on its In atom and 1 F fewer] + SiH₃F", "eV": {"r²SCAN+rVV10": 0.1, "HSE06-D3(BJ)": -0.06, "rev-vdW-DF2": -0.1, "RPBE": -0.23, "ωB97M-V": 0.06}, "agreement": "The 4 methods with dispersion disagree on the sign, and span 0.20 eV. RPBE, without dispersion, has the opposite sign to r²SCAN+rVV10."}, {"quantity": "energy of the whole removal from this site by that reagent", "definition": "[the starting surface] + SiH₄ → [the surface without its In atom and 3 F] + InHF₂ + SiH₃F", "eV": {"r²SCAN+rVV10": 3.78, "HSE06-D3(BJ)": 3.33, "rev-vdW-DF2": 2.78, "RPBE": 1.56, "ωB97M-V": 3.54}, "agreement": "The 4 methods with dispersion agree on the sign, and span 1.00 eV, or 26% of r²SCAN+rVV10's value. RPBE, without dispersion, has the same sign as r²SCAN+rVV10."}], "notes": ["In the search for the surface with 1 H on its In atom and 1 F fewer, the learned potential met a form 1.36 eV below the given one, in which a ligand broke up or bonded to another atom than a metal's, and which DFT didn't calculate. That form was passed over, so the state may be metastable.", "With 1 H, 1 H lies under the surface, and no way there was calculated. So that state's energy isn't that of binding on top."], "states": {"about": "All of these are r²SCAN+rVV10's, unless a key names another method. An atom's number is its place in the cell, and a bonded neighbour is any atom within about 1.3 times the sum of the covalent radii. A slab's gap and edges are those of the whole thin slab at its k-points, surface states and underside included, so they aren't the material's own. Where a molecule has no bound empty level, its LUMO is a state of its box. The dipole is the whole cell's, and is positive where its positive end is on top. Numbers differ from state to state. Positions are those of the reacting atom, its ligands and their bonded neighbours, or of the atoms around a vacancy, with the vacuum along +z.", "each": [{"state": "the starting surface", "formula": "In₂₄F₇₂", "bonded_neighbours_Å": {"In22": "F41 2.08, F42 2.08, F74 2.09, F86 2.09, F88 2.10, F91 2.13"}, "bonds_that_tie_it_to_the_surface_Å": {"In22": [2.08, 2.08, 2.09, 2.09, 2.1, 2.13]}, "bader_charges_e": {"In22": 2.23}, "gap_eV": {"r²SCAN+rVV10": 4.75, "HSE06-D3(BJ)": 6.19}, "band_edges_from_the_vacuum_eV": {"r²SCAN+rVV10": {"highest_filled": -9.62, "lowest_empty": -4.87}, "HSE06-D3(BJ)": {"highest_filled": -10.73, "lowest_empty": -4.55}}, "dipole_e_Å": -0.01, "positions_Å": "In22 2.01 -0.08 14.93; F41 0.46 1.10 15.64; F42 1.37 0.62 13.08; F74 3.32 1.38 15.64; F86 3.42 -1.03 13.72; F88 0.45 -1.48 14.90; F91 3.22 -1.28 16.20"}, {"state": "the surface with 1 H on its In atom and 1 F fewer", "formula": "In₂₄HF₇₁", "other_starts_relaxed_by_dft_lie_higher_by_eV": [0.08, 0.1, 0.1, 0.43], "bonded_neighbours_Å": {"In22": "H96 1.89, F41 2.09, F42 2.10, F74 2.10, F87 2.11, F90 2.15"}, "bonds_that_tie_it_to_the_surface_Å": {"In22": [2.09, 2.1, 2.1, 2.11, 2.15]}, "ligands'_bonds_to_metal_atoms_Å": ["H: H96–In22 1.89, H96–In24 1.92"], "rise_from_its_starting_place_Å": -0.01, "bader_charges_e": {"In22": 2.09, "H96": -0.4}, "gap_eV": {"r²SCAN+rVV10": 3.72, "HSE06-D3(BJ)": 4.73}, "band_edges_from_the_vacuum_eV": {"r²SCAN+rVV10": {"highest_filled": -8.64, "lowest_empty": -4.91}, "HSE06-D3(BJ)": {"highest_filled": -9.33, "lowest_empty": -4.6}}, "dipole_e_Å": -0.11, "positions_Å": "In22 2.04 -0.14 14.93; In24 4.28 -2.45 14.90; F41 0.51 1.11 15.59; F42 1.45 0.61 13.06; F74 3.33 1.37 15.63; F87 0.40 -1.47 14.91; F90 3.22 -1.27 16.32; H96 3.29 -1.13 13.91"}, {"state": "H₂", "formula": "H₂", "bonded_neighbours_Å": {"H1": "H2 0.74"}, "bader_charges_e": {"H1": 0.0, "H2": 0.0}}, {"state": "HF", "formula": "HF", "bonded_neighbours_Å": {"H1": "F2 0.92"}, "bader_charges_e": {"H1": 0.72, "F2": -0.72}}, {"state": "the surface without its In atom and 3 F", "formula": "In₂₃F₆₉", "other_starts_relaxed_by_dft_lie_higher_by_eV": [0.22, 0.49, 0.71, 0.75], "bonded_neighbours_Å": {"F41": "In21 2.05, In8 2.10", "In21": "F40 1.93, F34 2.05, F41 2.05, F81 2.09, F69 2.09", "F40": "In21 1.93", "F84": "In9 2.07, In23 2.17", "F72": "In20 2.10, In17 2.14", "In23": "F59 2.07, F75 2.09, F68 2.10, F87 2.10, F74 2.15, F84 2.17", "F87": "In23 2.10, In9 2.14", "In9": "F84 2.07, F77 2.09, F82 2.10, F88 2.10, F43 2.10, F87 2.14"}, "gap_eV": {"r²SCAN+rVV10": 3.93, "HSE06-D3(BJ)": 5.39}, "dipole_e_Å": -0.36, "positions_Å": "In9 -5.19 -0.58 14.92; In21 -0.12 1.24 14.42; In23 -7.16 -3.26 14.96; F40 -0.06 1.31 16.34; F41 1.30 0.51 13.12; F72 3.00 3.24 15.85; F84 -6.94 -1.30 14.07; F87 -6.02 -2.05 16.24"}, {"state": "InHF₂", "formula": "InHF₂", "bonded_neighbours_Å": {"In1": "H2 1.68, F3 1.94, F4 1.94"}, "bader_charges_e": {"In1": 1.66, "H2": -0.23, "F3": -0.72, "F4": -0.72}, "homo_lumo_gap_eV": {"r²SCAN+rVV10": 6.22, "HSE06-D3(BJ)": 7.34}, "positions_Å": "In1 7.69 8.36 8.14; H2 7.08 8.87 9.62; F3 8.93 6.90 7.83; F4 7.31 9.09 6.39"}, {"state": "InF₃", "formula": "InF₃", "bonded_neighbours_Å": {"In1": "F4 1.92, F3 1.92, F2 1.92"}, "bader_charges_e": {"In1": 2.05, "F4": -0.68}}, {"state": "(InHF₂)₂", "formula": "In₂H₂F₄", "other_starts_relaxed_by_dft_lie_higher_by_eV": [0.07], "bonded_neighbours_Å": {"In1": "H2 1.68, F3 1.93, F4 2.11, F8 2.11", "In5": "H6 1.68, F7 1.93, F8 2.11, F4 2.11"}, "bader_charges_e": {"In1": 1.71, "In5": 1.71, "H6": -0.23, "F8": -0.76}}, {"state": "SiH₄", "formula": "SiH₄", "bonded_neighbours_Å": {"Si1": "H2 1.48, H4 1.48, H3 1.48, H5 1.48"}, "bader_charges_e": {"Si1": 2.77, "H5": -0.69}}, {"state": "SiH₃F", "formula": "SiH₃F", "bonded_neighbours_Å": {"Si1": "H3 1.48, H2 1.48, H4 1.48, F5 1.60"}, "bader_charges_e": {"Si1": 2.96, "H4": -0.7, "F5": -0.87}}]}, "run_times": ["r²SCAN+rVV10 relaxation in our DFT code, with the learned potential PET-MAD choosing the steps, 16 runs (92 to 96 atoms): 27 to 114 s each on 16 vCPUs (AMD EPYC, AMD EPYC 9755, Intel Xeon).", "r²SCAN+rVV10 single point in our DFT code, with a search for lower electronic states, 16 runs (92 to 96 atoms): 34 to 104 s each on 16 vCPUs (AMD EPYC, AMD EPYC 9755, Intel Xeon).", "search for low forms with the learned potential PET-MAD and D3(BJ), 5 runs (92 to 96 atoms): 698 to 2,732 s each on 16 vCPUs (AMD EPYC, Intel Xeon).", "search for low forms with the learned potential PET-MAD and D3(BJ) (96 atoms): 1,426 s on 32 vCPUs (AMD EPYC).", "rev-vdW-DF2 single point in our DFT code, with a search for lower electronic states, 4 runs (92 to 96 atoms): 29 to 77 s each on 16 vCPUs (AMD EPYC, AMD EPYC 9755).", "RPBE single point in our DFT code, with a search for lower electronic states, 4 runs (92 to 96 atoms): 19 to 55 s each on 16 vCPUs (AMD EPYC, AMD EPYC 9755).", "HSE06-D3(BJ) single point in our DFT code, with a search for lower electronic states, 2 runs (92 to 96 atoms): 15 s each on one H200.", "ωB97M-V single point in our DFT code, with a search for lower electronic states, 2 runs (92 to 96 atoms): 20 to 52 s each on one H200.", "HSE06-D3(BJ) single point in our DFT code, with a search for lower electronic states, 2 runs (92 to 96 atoms): 12 to 13 s each on one H100.", "ωB97M-V single point in our DFT code, with a search for lower electronic states, 2 runs (92 to 96 atoms): 25 to 27 s each on one H100.", "search for a molecule's low forms with the learned potential OrbMol-v2, 7 runs (2 to 7 atoms): 9 to 23 s each on 8 vCPUs (AMD EPYC).", "r²SCAN+rVV10 relaxation of a molecule in our DFT code, with the learned potential OrbMol-v2 choosing the steps, 8 runs (2 to 8 atoms): 10 to 51 s each on 16 vCPUs (AMD EPYC, Intel Xeon).", "r²SCAN+rVV10 single point of a molecule in our DFT code, with a search for lower electronic states, 8 runs (2 to 8 atoms): 32 to 114 s each on 8 vCPUs (AMD EPYC).", "rev-vdW-DF2 single point of a molecule in our DFT code, with a search for lower electronic states, 7 runs (2 to 8 atoms): 16 to 55 s each on 8 vCPUs (AMD EPYC, Intel Xeon).", "RPBE single point of a molecule in our DFT code, with a search for lower electronic states, 7 runs (2 to 8 atoms): 8 to 44 s each on 8 vCPUs (AMD EPYC, Intel Xeon).", "HSE06-D3(BJ) single point of a molecule in our DFT code, with a search for lower electronic states, 6 runs (2 to 5 atoms): 19 to 52 s each on 8 vCPUs (AMD EPYC).", "ωB97M-V single point of a molecule in our DFT code, with a search for lower electronic states, 6 runs (2 to 5 atoms): 58 to 215 s each on 8 vCPUs (AMD EPYC).", "HSE06-D3(BJ) single point of a molecule in our DFT code, with a search for lower electronic states (8 atoms): 10 s on one H200.", "ωB97M-V single point of a molecule in our DFT code, with a search for lower electronic states (8 atoms): 22 s on one H200.", "r²SCAN+rVV10 single point of the bulk crystal in our DFT code, with a search for lower electronic states (8 atoms): 4 s on 16 vCPUs (AMD EPYC).", "rev-vdW-DF2 single point of the bulk crystal in our DFT code, with a search for lower electronic states (8 atoms): 5 s on 16 vCPUs (AMD EPYC).", "RPBE single point of the bulk crystal in our DFT code, with a search for lower electronic states (8 atoms): 4 s on 16 vCPUs (AMD EPYC).", "HSE06-D3(BJ) single point of the bulk crystal in our DFT code, with a search for lower electronic states (8 atoms): 83 s on 16 vCPUs (AMD EPYC).", "ωB97M-V single point of the bulk crystal in our DFT code, with a search for lower electronic states (8 atoms): 22 s on one H200."]}